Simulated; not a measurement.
{"formula": "AuSb2Te", "space_group": "R-3m", "property": "Mössbauer parameters", "of": {"nucleus": "121Sb"}, "method": {"name": "r²SCAN+rVV10", "program": "dft", "known_error": "In our tests its isomer shifts missed 16 measured ones by 0.5 mm/s on average, and its quadrupole couplings missed 83 measured ones of various elements, three of them Sb's, by 10% in the median."}, "notes": ["The parameters are for atoms at rest. Velocities are for the γ ray of 37.13 keV. The coupling is eQVzz, for the ground level's tabulated quadrupole moment Q of −543 mb (Stone, IAEA, INDC(NDS)-0833, 2021).", "The isomer shift is against InSb, from the density at the nucleus by a straight line that is fitted to the measured shifts of 16 sites. In our tests that line put InSb itself at +0.47 mm/s, and not at zero. How well it ranks similar crystals hasn't been tested.", "Spin–orbit coupling is left out, which can move the gradients at and beside Au, Sb and Te. In our tests it moved some heavy elements' by next to nothing, and Bi's in Bi₂Se₃ by over half."], "values": {"sites": {"Sb": {"isomer_shift_mm_per_s": -3.09, "quadrupole_coupling_mm_per_s": -3.4, "Vzz_1e21_V_per_m2": 7.76, "asymmetry": 0, "Vzz_axis": "along c"}}}, "structure": {"cell": {"a": 4.167, "c": 20.933}, "sites": [["Au", "3a", 0, 0, 0], ["Sb", "6c", 0, 0, 0.264], ["Te", "3b", 0, 0, 0.5]], "relaxed_in": "r²SCAN+rVV10", "starting_structure": "a calculated one from the Alexandria database"}, "ground_state": {"method": "r²SCAN+rVV10", "program": "dft", "energy_above_hull_meV_per_atom": 60, "magnetic_order": "none"}, "notes_on_the_results": {"notes": ["By Löwdin's projections, Sb's valence shell holds 1.87 s and 3.23 p electrons, of which the p orbital along the axis of Vzz holds 1.02 electrons, and the two across it 1.11 each on average. These counts move charge from anions to cations, so they compare only between sites with like neighbours, and to about 0.03 electron. In our tests an imbalance of under 0.2 electron followed the gradient poorly. In a few test crystals an s electron was worth about −19 mm/s of shift, and a p electron +1.", "The remaining notes are on the crystal's structure and ground state.", "The crystal's relaxation began in space group C2/m with 4 atoms in the primitive cell, and ended within 0.03 Å of the higher symmetry of space group R-3m."]}, "run_times": {"this_property": ["r²SCAN+rVV10 single point with electric field gradients, 2 runs (4 atoms): 10 s (4,000 k-points) and 22 s (10,800 k-points) on 16 vCPUs (AMD EPYC).", "r²SCAN+rVV10 single point (4 atoms, 2,048 k-points): 26 s on 4 vCPUs (AMD EPYC).", "Together these used 10 vCPU-minutes."]}}